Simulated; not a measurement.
{"fragment": "H2", "formula": "H2", "covered_by": "Cl*, 10 in the cell, or 8.1 a nm²", "face": "tetragonal MoSi₂(112)", "about": "Part of a network of reactions for the thermal atomic layer deposition of MoSi2 on itself. The slab was cut from the crystal at rev-vdW-DF2's lattice (a = 3.215, c = 7.867 Å), and is 8.3 Å thick, with its lowest 57% of atoms held and Si outermost. In rev-vdW-DF2 it had the lowest surface energy of 19 endings of 9 low-index faces that aren't polar, each in its smallest cell, at chemical potentials midway between those of the film's equilibria with its two neighbouring solids. In rev-vdW-DF2's tests of this slab with Cl, CO and an adatom, a finer k-mesh than the energies' moved an energy of adsorption by up to 0.02 eV (1.8%), a wider cell (where the site was the same) by 0.03 eV (2.3%), and more held layers by 0.09 eV (7.4%), where the percentages are of those energies' mean size. Its outer atoms shift off their symmetric places, in patterns that lie within 0.02 eV a cell of one another. The film is taken to be this form of the crystal, though it may grow in another, or be amorphous.", "method": "Plane-wave PAW DFT in our DFT code. rev-vdW-DF2 made the structures and vibrations, from starts that learned potentials proposed, and r²SCAN+rVV10, optB88-vdW and RPBE are single points on those structures. optB88-vdW is close kin to rev-vdW-DF2, so their agreement shows little. RPBE has no dispersion, so it binds large fragments too weakly, to the slab and to each other. A star marks what is adsorbed. Energies are electronic, with no zero-point energy unless they say so. PET-MAD ran with D3 dispersion. The slab is Mo24Si60, with its lowest 48 atoms held, in a cell of 1.24 nm² by 27.5 Å, with a dipole correction. Its k-mesh is 2×2 shifted for structures and 3×3 for energies, which are extrapolated from a Gaussian smearing of 0.2 eV. Each energy had a search for lower electronic states. rev-vdW-DF2's also tested for a magnet, and the other methods have spin only where it found one. In a bond or a structure the slab's atoms are marked (s) and the layer's (l), and z is from the slab's highest atom under the layer alone. Atoms count as bonded within 1.22 times the sum of their covalent radii plus 0.1 Å, and hollows of different stacking aren't told apart. Wavenumbers are with the slab held still, so by the reduced mass the stretch of a bond to one of its atoms is too low, by up to about half where that atom is much the lighter. The layer is held still too, so the stretch of a heavy atom's bond to one of its light atoms can be several times too low. The layer's copies are spectators, and whatever the equation names is added to them. Every structure has that same count, which stay whole on the slab but are arranged anew, and its energy is taken against the layer alone, as its own search arranged it, which needn't be the lowest way. What is added can squeeze the spectators into the rest of a small cell, which can cost more than on a wide face at this coverage. Only a metal atom that is added, bare or in a complex, may bond to spectators, and not if one of its ligands is their like. Any other bond to one counts as another species, and so as another step. Whether such a layer would form, or last at a process's temperature, isn't tested here.", "the_layer_alone_in_rev-vdW-DF2": {"copies_by_their_bonds": {"Cl to 1 Si": 7, "Cl to 1 Mo and 1 Si": 3}, "it_rebuilds_the_face": "It moves atoms of the slab by up to about 1.3 Å."}, "known_errors": ["Against 9 binding energies of H, O and small molecules on Ru, Rh and Ir, derived from measurements, the mean absolute error was 0.33 eV (29% of the mean size) in rev-vdW-DF2, 0.49 (43%) in r²SCAN+rVV10, 0.33 (29%) in optB88-vdW and 0.29 (25%) in RPBE. In rev-vdW-DF2, all of them were too strong. RPBE's error is mostly that of NH₃ and two alkanes, which it binds too weakly or not at all. In rev-vdW-DF2, 7 differences between them of over 0.2 eV (0.61 on average) were 25% off, and 100% had the right sign. So rev-vdW-DF2 missed our pass mark (0.2 eV and 25%, with differences under 50% off and 85% right in sign). Trends between faces are barely tested. No measured case had a halogen, a precursor or a large ligand, or was on Mo or a compound.", "That check is of clean faces. Among spectators only two values were checked, water's binding among O on Ru and CO's barrier to burning among O on Rh (with 0.44 of a layer, against the measured 0.5), and the mean absolute error was 0.18 eV (20% of the mean size) in rev-vdW-DF2, 0.33 (37%) in r²SCAN+rVV10, 0.18 (21%) in optB88-vdW and 0.27 (30%) in RPBE. These are too few for a pass.", "A lower arrangement may exist. A fragment that is no step's reactant has seldom had such a start.", "Of 161 random states and tops on covered faces, a search twice as long from another seed found one lower by over 0.1 eV for 29 (18%), by 1.12 eV at most, and only a higher one for 25. It found one for 1 of the 2 that had none.", "In 14 random cases with no spin in the narrower cells, VASP's r²SCAN+rVV10 gave the saddles' heights over their two ends within 0.008 eV of this program's on average (1.0% of their mean size), and 0.04 eV at worst."], "search": "The learned potential PET-MAD relaxed 112 starts, and then 64 changes to the lowest. The starts brought the free molecule down onto the layer or into a hole in it, or took its poses from the clean face, so a lower form may lie behind a barrier. Some were set aside, as it left the surface (5 starts); one of the slab's atoms left its site (2 starts). Another learned potential relaxed the lowest again. DFT relaxed 6 of the proposed structures. The given state is from one that was taken from the path of a step.", "reaction": "H2(g) → H2*", "its_energy_eV": {"covered": {"rev-vdW-DF2": -0.07, "r²SCAN+rVV10": -0.05, "optB88-vdW": -0.09, "RPBE": 0.02, "range": "0.11 eV, of values near zero (0.04 eV without RPBE)", "signs": "too near zero to tell"}, "clean": {"rev-vdW-DF2": -0.06, "r²SCAN+rVV10": -0.06, "optB88-vdW": -0.08, "RPBE": 0.02}}, "rise_from_the_clean_face_eV": {"rev-vdW-DF2": 0.0, "r²SCAN+rVV10": 0.0, "optB88-vdW": -0.01, "RPBE": 0.0, "range": "0.01 eV, of values near zero (0.01 eV without RPBE)", "signs": "too near zero to tell"}, "in_rev-vdW-DF2": {"bonded": "it lies clear of the slab", "bonded_on_the_clean_face": "no bond to the slab", "bonds_to_the_slab_Å": "none, and the nearest contact is 4.43 Å", "own_bonds_Å": {"H1–H2": 0.75}, "bader_charge_e": -0.0, "bader_charges_e": {"H1": -0.0, "H2": 0.0}, "work_function_eV": {"the_layer_alone": 5.91, "with_it": 5.92}, "wavenumbers_cm-1": "57i 97 122 130 157 4281", "to_the_nearest_spectators_Å": ["H2–Cl(l) 3.32", "H1–Cl(l) 3.37", "H2–Cl(l) 3.43"], "structure_Å": "H1 0.00 0.00 2.98; H2 -0.66 -0.35 2.93; Cl(l) -3.52 0.32 1.38; Cl(l) 2.94 0.31 1.38; Cl(l) 0.41 -2.29 0.31"}, "notes_on_the_results": {"doubts": ["H2*, with the layer, moves an atom of the slab by about 1.78 Å, so it doesn't simply lie on the face as that was cut."]}, "run_times": ["a search for a fragment's layers with the learned potential PET-MAD (102 atoms): 1,778 s on 16 vCPUs (AMD EPYC).", "anneals by molecular dynamics, and relaxations with a learned potential, and not DFT (94 atoms): 93 s on one shared H100.", "relaxations with a learned potential, and not DFT, 2 runs (94 to 96 atoms): 1 to 2 s each on one shared H100.", "rev-vdW-DF2 relaxation of a slab in our DFT code, 11 runs (94 to 96 atoms): 45 to 709 s each on 16 vCPUs (AMD EPYC, Intel Xeon).", "rev-vdW-DF2 single point on a slab in our DFT code, with a search for lower electronic states, 6 runs (94 to 96 atoms): 20 to 444 s each on 16 vCPUs (AMD EPYC, Intel Xeon).", "a search for a fragment's poses with the learned potential PET-MAD (86 atoms): 152 s on 16 vCPUs (AMD EPYC).", "a search for a fragment's poses among spectators with the learned potential PET-MAD (96 atoms): 554 s on 16 vCPUs (AMD EPYC).", "r²SCAN+rVV10 single point on a slab in our DFT code, with a search for lower electronic states, 3 runs (94 to 96 atoms): 124 to 399 s each on 16 vCPUs (AMD EPYC, Intel Xeon).", "optB88-vdW single point on a slab in our DFT code, with a search for lower electronic states, 3 runs (94 to 96 atoms): 42 to 60 s each on 16 vCPUs (AMD EPYC, Intel Xeon).", "RPBE single point on a slab in our DFT code, with a search for lower electronic states, 3 runs (94 to 96 atoms): 31 to 41 s each on 16 vCPUs (AMD EPYC).", "rev-vdW-DF2 force constants of an adsorbate by finite differences in our DFT code (96 atoms): 141 s on 16 vCPUs (AMD EPYC)."]}